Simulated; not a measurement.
{"formula": "Cd3ZnSe4", "space_group": "P-43m", "property": "phonon spectrum", "method": {"name": "harmonic phonons by finite displacements in r²SCAN+rVV10", "program": "The DFT code for the forces and phonopy 4.13 for the interpolation, with our own scripts for the force constants and sums", "known_error": "In our tests of r²SCAN on insulators without moments, the highest optical frequency at Γ, without any longitudinal shift, was typically 1.3% from the measured one (91 crystals) and the entropy at 298 K 1.2% (62), with nine in ten within about 6 and 4%, but one soft polar mode was 30% too low."}, "notes": ["The force constants are from frozen waves at 5 distinct wavevectors, on a superlattice that is at least 16 Å across.", "The LO–TO splitting is from Born charges and ε∞ found by perturbation theory with r²SCAN.", "The optical frequencies at Γ are without the shift of the longitudinal modes.", "The sums over the modes are given whether or not the crystal survives to each temperature, and leave out anharmonicity and thermal expansion.", "An instability between the calculated wavevectors could be missed, as could a weak one to a uniform strain.", "The Debye temperature is that of a Debye spectrum with the same mean frequency, and can lie far from the usual one, which rests on the sound waves.", "The dispersion's lines are in the reciprocal axes of the conventional cell, and run from Γ up to the wave that doubles the primitive cell. A point with * is interpolated, which is least sure for the lowest branches, and can make a real mode imaginary. At ζ = 0 the longitudinal modes have their shift for that direction.", "The remaining notes are on the crystal's structure and ground state.", "The gap in r²SCAN+rVV10 is typically 20 to 30% too narrow, by our tests."], "structure": {"cell": {"a": 5.984}, "sites": [["Cd", "3c", 0, 0.5, 0.5], ["Zn", "1a", 0, 0, 0], ["Se", "4e", 0.2376, 0.2376, 0.2376]], "relaxed_in": "r²SCAN+rVV10", "starting_structure": "a calculated one from the Materials Project"}, "values": {"has_imaginary_modes": false, "highest_frequency_cm-1": 221, "optical_frequencies_at_gamma_cm-1": [40, 40, 40, 51, 51, 51, 155, 155, 155, 174, 174, 174, 180, 180, 183, 191, 191, 191, 197, 197, 197], "highest_longitudinal_frequency_at_gamma_cm-1": 221, "frequencies_at_zone_boundary_cm-1": {"R": [32, 32, 32, 35, 35, 41, 41, 41, 123, 140, 140, 140, 174, 174, 181, 181, 181, 190, 190, 190, 194, 198, 198, 198], "M": [38, 40, 42, 42, 58, 63, 63, 66, 109, 121, 121, 123, 170, 177, 182, 182, 183, 190, 195, 195, 195, 201, 201, 212], "X": [39, 39, 44, 44, 52, 59, 68, 68, 91, 101, 142, 142, 169, 173, 177, 177, 188, 188, 194, 197, 197, 202, 205, 217]}, "dispersion_cm-1": {"(ζ, 0, 0)": {"ζ = 0": [0, 0, 0, 40, 40, 40, 51, 51, 51, 155, 155, 156, 174, 174, 181, 181, 183, 188, 191, 191, 191, 197, 197, 221], "ζ = 1/8*": [12, 12, 26, 42, 42, 42, 52, 53, 53, 148, 153, 153, 174, 174, 178, 179, 185, 191, 191, 192, 194, 197, 197, 220], "ζ = 1/4*": [23, 23, 45, 45, 46, 49, 57, 58, 58, 133, 149, 149, 174, 175, 175, 176, 190, 190, 190, 197, 197, 198, 198, 219], "ζ = 3/8*": [33, 33, 45, 45, 50, 57, 65, 65, 74, 116, 144, 144, 170, 174, 177, 177, 188, 188, 193, 197, 197, 201, 203, 218], "ζ = 1/2": [39, 39, 44, 44, 52, 59, 68, 68, 91, 101, 142, 142, 169, 173, 177, 177, 188, 188, 194, 197, 197, 202, 205, 217]}, "(ζ, ζ, 0)": {"ζ = 0": [0, 0, 0, 40, 40, 40, 51, 51, 51, 155, 155, 156, 174, 174, 181, 181, 183, 188, 191, 191, 191, 197, 197, 221], "ζ = 1/8*": [11, 22, 37, 41, 44, 44, 51, 54, 57, 146, 147, 152, 174, 175, 177, 182, 183, 190, 192, 194, 194, 197, 197, 220], "ζ = 1/4*": [23, 40, 43, 50, 50, 53, 61, 62, 73, 129, 134, 145, 174, 175, 178, 182, 183, 188, 195, 196, 197, 198, 201, 216], "ζ = 3/8*": [33, 43, 46, 48, 54, 59, 63, 66, 96, 119, 124, 135, 173, 176, 181, 181, 186, 187, 195, 195, 198, 200, 202, 212], "ζ = 1/2": [38, 40, 42, 42, 58, 63, 63, 66, 109, 121, 121, 123, 170, 177, 182, 182, 183, 190, 195, 195, 195, 201, 201, 212]}, "(ζ, ζ, ζ)": {"ζ = 0": [0, 0, 0, 40, 40, 40, 51, 51, 51, 155, 155, 156, 174, 174, 181, 181, 183, 188, 191, 191, 191, 197, 197, 221], "ζ = 1/8*": [16, 16, 40, 45, 45, 49, 54, 54, 60, 144, 146, 146, 174, 174, 181, 181, 182, 190, 194, 194, 195, 197, 197, 219], "ζ = 1/4": [29, 29, 40, 47, 47, 59, 59, 65, 92, 126, 134, 134, 175, 175, 180, 180, 185, 186, 195, 195, 198, 198, 199, 214], "ζ = 3/8*": [35, 35, 35, 42, 42, 48, 48, 54, 116, 129, 136, 136, 174, 174, 181, 181, 182, 189, 193, 193, 195, 198, 198, 206], "ζ = 1/2": [32, 32, 32, 35, 35, 41, 41, 41, 123, 140, 140, 140, 174, 174, 181, 181, 181, 190, 190, 190, 194, 198, 198, 198]}}, "density_of_states": {"bin_width_cm-1": 20, "percent_of_modes": [0, 7, 20, 7, 2, 3, 8, 3, 12, 30, 8, 0]}, "mean_frequency_cm-1": 131, "mean_frequency_by_element_cm-1": {"Cd": 101, "Zn": 140, "Se": 152}, "debye_temperature_of_the_mean_frequency_K": 252, "widest_gap_cm-1": 13, "branch_groups": [{"branches": 12, "range_cm-1": [0, 156], "kinetic_energy_percent": {"Cd": 55, "Se": 31, "Zn": 14}}, {"branches": 12, "range_cm-1": [169, 221], "kinetic_energy_percent": {"Se": 69, "Cd": 20, "Zn": 11}}], "zero_point_energy_meV_per_atom": 24.4, "vibrational_free_energy_meV_per_atom": {"50 K": 23, "100 K": 16, "200 K": -10, "298 K": -47, "600 K": -206, "1000 K": -477}, "vibrational_entropy_J_per_K_mol_atoms": {"50 K": 7.6, "100 K": 17.5, "200 K": 32.0, "298 K": 41.3, "600 K": 58.4, "1000 K": 71.1}, "isochoric_heat_capacity_J_per_K_mol_atoms": {"50 K": 10.4, "100 K": 18.1, "200 K": 22.8, "298 K": 23.9, "600 K": 24.7, "1000 K": 24.9}, "isochoric_specific_heat_at_298_K_J_per_g_K": 0.267, "mean_on_site_force_constant_N_per_m": {"Cd": 92, "Zn": 90, "Se": 124}, "rms_displacement_along_one_axis_at_298_K_Å": {"Cd": 0.143, "Zn": 0.133, "Se": 0.123}, "rms_displacement_along_one_axis_at_0_K_Å": {"Cd": 0.047, "Zn": 0.051, "Se": 0.045}}, "ground_state": {"method": "r²SCAN+rVV10", "program": "dft", "energy_above_hull_meV_per_atom": 9, "magnetic_order": "none"}, "notes_on_the_results": {"notes": ["The zone's boundary is listed only where a wave doubles the cell. The softest mode there has 64% of its kinetic energy on Cd and 36% on Se. Cd moves furthest."]}, "run_times": {"this_property": ["r²SCAN+rVV10 single point (8 atoms, 128 k-points): 11 s on 4 vCPUs (AMD EPYC).", "r²SCAN+rVV10 single point, 20 runs: from 12 s (8 atoms, 128 k-points) to 64 s (32 atoms, 32 k-points) on 16 vCPUs, summing to 10 min.", "r²SCAN DFPT permittivity and Born charges with their ground state (8 atoms, 108 k-points, 500-point k-mesh for the density and further k-points of its own for the field's response): 2.0 min on 4 vCPUs (Intel Xeon Platinum 8488C).", "phonopy, phonon spectrum and thermal properties from given force constants (8 atoms): 4 s on 4 vCPUs (AMD EPYC).", "phonopy, phonon density of states from given force constants (8 atoms): 4 s on 4 vCPUs (AMD EPYC).", "phonopy, phonon dispersion from given force constants (8 atoms): 4 s on 4 vCPUs (AMD EPYC).", "Together these used 2.9 vCPU-hours."]}}